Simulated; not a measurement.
{"defect": "a vacancy of Ge", "place": "7.7 Å into the Ge from interface 1, Ge(001) under SiO₂", "stack": "SiO₂ on Ge(001)", "series": ["the Ge vacancy in a stack of SiO₂ on Ge(001), by its depth at interface 1, Ge(001) under SiO₂"], "model": "The clean cell has 201 atoms and is 11.4 × 11.4 Å in the plane. It repeats 17 Å of Ge and 12 Å of amorphous SiO₂, with no vacuum. In the plane the Ge has r²SCAN's lattice constant (a = 5.677 Å). The film is one small, fully bonded network of about 2.2 g/cm³, which stands in for the glass. The channel's atoms with one, two and three bonds to O number 2, 5 and 0 at interface 1, and 2, 6 and 0 at interface 2. The cell is one of 48 networks that were annealed by switching bonds under a model of springs, with four H atoms on chosen sorts of site. The learned potential PET-MAD relaxed the lowest, and r²SCAN chose among eight for a low energy, a clean gap, a small field in the channel and a usual density. The cell was aged until 47 anneals and pushes with PET-MAD proposed nothing that r²SCAN put 0.01 eV lower. r²SCAN then relaxed its atoms and its period. A real interface has many local structures, and this is only one.", "method": "Plane-wave PAW DFT in our DFT code, with waves that fade out about a cutoff of 510 eV and end at 561, the one k-point (¼, ¼, ¼) and 0.01 eV of Gaussian smearing. The meta-GGA r²SCAN and the screened hybrid HSE06 each relaxed all the atoms, at a fixed lattice. The learned potential PET-MAD, which knows no charge, relaxed 62 starts near this site and proposed 26 forms. Rough neutral single points, and then the relaxed states' orbitals, suggested which charges could be stable with the Fermi level between about -0.2 and 1.1 eV on HSE06's scale below. No charge past ±4 was tried, nor past ±2 in a cell that differs from the clean one only by an O atom or an added H. r²SCAN relaxed the likeliest forms, and some that were built by rule, with the charge +4, +3, +2, +1, 0, −1, −2, −3 or −4. In each charge that it held, it also relaxed any new form among the lowest two that another learned potential found from those forms and 32 or more distortions. That search had two rounds, whose starts and forms are counted together, repeats included. The second had more and other distortions, and handed up to twice as many forms to r²SCAN. HSE06 relaxed the lowest of them and further starts, with the charge +2, +1, 0, −1, −2, −3 or −4. Each charge's lowest state was then solved again, in every functional, with a free spin and a search for lower electronic states. A charge counts only if it stays at the defect. Its periodic images are removed by this study's own solution of Komsa and Pasquarello's model, with a Gaussian charge and a fitted dipole between layers of calculated permittivity, lined up at the far atoms. As a check, HSE06 relaxed each state again in a cell of twice the area, without that search. A layer's band edges are calculated apart, in the same functional on a k-mesh, and lined up by the potential at its inner atoms. They are the bulk material's, and lack a thin layer's confinement, though a monolayer's are those of the lone sheet. A crystal's have r²SCAN's shift from spin–orbit coupling, which nothing else has, and a glass's lie in the tails of its bands. No energy has vibrations or temperature.", "known_errors": "Against 10 measured levels of dangling bonds at Si and SiC under SiO₂, HSE06 was 0.58 eV off on average (28% of the gap). That failed our check, as it did no better between like cases than predicting no change. On Si its +1/0 levels were on average 0.31 eV too low (28%), and its 0/−1 levels 0.13 eV too high (12%). On SiC those of a C adatom over a second-layer C, which may not be the measured centre, were 2.01 eV too high (62%). Against 46 measured levels of main-group defects in bulk crystals, placed in the middle of such stacks' channels, HSE06 gave a value for 43, and was 0.13 eV off on average (7% of the gap). That missed our marks, but beat predicting no change between like cases. Against 24 measured levels of transition metals placed likewise, HSE06 was 0.18 eV off on average (13% of the gap). That passed our check. Against 9 measured levels in insulators, which are less surely assigned, HSE06 gave a value for 7, and was 0.54 eV off on average (8% of the insulator's calculated gap), mostly too low. That missed our marks, but beat predicting no change between like cases. Against 36 measured valence offsets at insulators, HSE06 was 0.73 eV off on average (36% of their size), mostly too low. That missed our marks, but beat predicting no change between like cases. HSE06's isotropic hyperfine couplings were a median of 22% from 9 measured ones. That missed our marks, but beat predicting no change between like cases. A 4×4 k-mesh moved r²SCAN's formation energies of seven defects by up to 0.03 eV (about 1%) in a stack on Si that is 12 Å wide, and a Si vacancy's by 0.18 eV (about 5%) in one of 11 Å. The search for forms had one round unless the method says two, and it can miss a lower one, above all in a glass. After one round, a harder search put some charge over 0.1 eV lower in r²SCAN in 18 of 70 random defects, by 0.55 eV on average (19% of those formation energies) and up to 1.3. After two, a third round did so in 8 of 50 others, by 0.47 eV on average (23% of those formation energies) and up to 1.0. A state with fewer than two unpaired electrons had our DFT code's light search for lower electronic states, and its standard one lowered none of 180 such states. In 139 defects, VASP's r²SCAN levels on the same structures differed by 0.02 eV on average (0.8% of the first layer's HSE06 gap).", "notes": ["A cell of twice the area moves HSE06's energy of charge +1 by +0.20 eV, 0 by +0.23 eV, −1 by +0.24 eV, −2 by +0.35 eV and −3 by +0.23 eV, so the values aren't converged to better than that.", "At a level outside the gap of Ge, one of the two charges would in time give its carrier to those bands. It stays at the defect here, since this thin cell's gap is wider or its own atoms hold it."], "conventions": "Edges, levels and orbitals count from each functional's own valence edge of Ge, where that layer comes nearest to the defect. A formation energy has the Fermi level there, and exchanges atoms with Ge. A solid element has its r²SCAN structure, a dense k-mesh, and no spin unless it's Cr, Mn, Fe, Co or Ni. Atoms keep their numbers in the clean stack. The near atoms' places count from the defect's centre, with z across the layers. Each is at its periodic image nearest that, so a bond may cross the cell's edge. An IAO charge is an atom's charge in our DFT code's intrinsic atomic orbitals. A distortion includes any shift of whole layers against each other, which so small a cell can exaggerate.", "the_site_in_the_clean_stack_in_HSE06": {"atoms": [{"atom": "Ge49", "bonds_angstrom": ["Ge 2.455", "Ge 2.461", "Ge 2.465", "Ge 2.468"], "bond_angles_degrees": [109.0, 109.0, 109.4, 109.4, 110.0, 110.0], "iao_charge": 0.0}], "distances_between_its_neighbours_angstrom": [4.0, 4.01, 4.01, 4.02, 4.04, 4.04]}, "band_edges_eV": {"HSE06": {"Ge": {"valence": 0.0, "conduction": 0.67}, "amorphous SiO₂": {"valence": -3.4, "conduction": 4.07}}, "HISS": {"Ge": {"valence": 0.0, "conduction": 0.93}, "amorphous SiO₂": {"valence": -3.93, "conduction": 4.61}}, "TASK": {"Ge": {"valence": 0.0, "conduction": 0.73}, "amorphous SiO₂": {"valence": -3.04, "conduction": 5.46}}, "r²SCAN": {"Ge": {"valence": 0.0, "conduction": 0.26}, "amorphous SiO₂": {"valence": -2.73, "conduction": 3.63}}, "G₀W₀ from HSE06, in the bulk crystal, on HSE06's scale, with no like correction to the defect's levels": {"known_error": "G₀W₀'s edges aren't shown to be better than the hybrids'.", "Ge": {"valence": -0.51, "conduction": 0.27}}}, "lowest held charges as the Fermi level rises through the gap of Ge": {"HSE06": ["−1", "−2", "−3"], "HISS": ["0", "−1", "−2", "−3"], "TASK": ["−1", "−2", "−3"], "r²SCAN": ["−2"]}, "charge_transition_levels": [{"charges": "+1/0", "eV": {"HSE06": -0.32, "HISS": -0.04, "TASK": -0.36, "r²SCAN": -0.45}, "against Ge": {"under the valence edge": ["HSE06", "HISS", "TASK", "r²SCAN"]}, "in_HSE06": {"both_charges_can_be_the_lowest": true, "from the edges of Ge, eV": {"over_valence": -0.32, "under_conduction": 0.99}, "from the edges of amorphous SiO₂, eV": {"over_valence": 3.08, "under_conduction": 4.39}, "at the fixed atoms of charge +1": {"vertical_level_eV": -0.21, "relaxation_energy_eV": 0.11}, "eV in a cell of twice the area": -0.3}}, {"charges": "0/−1", "eV": {"HSE06": -0.03, "HISS": 0.12, "TASK": -0.08, "r²SCAN": -0.18}, "against Ge": {"under the valence edge": ["HSE06", "TASK", "r²SCAN"], "in the gap": ["HISS"]}, "in_HSE06": {"both_charges_can_be_the_lowest": true, "from the edges of Ge, eV": {"over_valence": -0.03, "under_conduction": 0.7}, "from the edges of amorphous SiO₂, eV": {"over_valence": 3.37, "under_conduction": 4.1}, "at the fixed atoms of charge 0": {"vertical_level_eV": 0.06, "relaxation_energy_eV": 0.09}, "at the fixed atoms of charge −1": {"vertical_level_eV": -0.11, "relaxation_energy_eV": 0.08}, "eV in a cell of twice the area": -0.02}}, {"charges": "−1/−2", "eV": {"HSE06": 0.14, "HISS": 0.43, "TASK": 0.16, "r²SCAN": -0.02}, "against Ge": {"in the gap": ["HSE06", "HISS", "TASK"], "under the valence edge": ["r²SCAN"]}, "in_HSE06": {"both_charges_can_be_the_lowest": true, "mass_weighted_distortion_angstrom_root_u": 3.9, "from the edges of Ge, eV": {"over_valence": 0.14, "under_conduction": 0.53}, "from the edges of amorphous SiO₂, eV": {"over_valence": 3.54, "under_conduction": 3.93}, "at the fixed atoms of charge −1": {"vertical_level_eV": 0.31, "relaxation_energy_eV": 0.18}, "at the fixed atoms of charge −2": {"vertical_level_eV": 0.01, "relaxation_energy_eV": 0.13}, "eV in a cell of twice the area": 0.25}}, {"charges": "−2/−3", "eV": {"HSE06": 0.66, "HISS": 0.8, "TASK": 0.64, "r²SCAN": 0.52}, "against Ge": {"in the gap": ["HSE06", "HISS", "TASK"], "over the conduction edge": ["r²SCAN"]}, "in_HSE06": {"both_charges_can_be_the_lowest": true, "from the edges of Ge, eV": {"over_valence": 0.66, "under_conduction": 0.0}, "from the edges of amorphous SiO₂, eV": {"over_valence": 4.06, "under_conduction": 3.41}, "at the fixed atoms of charge −2": {"vertical_level_eV": 0.76, "relaxation_energy_eV": 0.1}, "at the fixed atoms of charge −3": {"vertical_level_eV": 0.61, "relaxation_energy_eV": 0.05}, "eV in a cell of twice the area": 0.54}}, {"charges": "−3/−4", "eV": {"HSE06": 0.95, "HISS": 1.18, "TASK": 0.99, "r²SCAN": 0.78}, "against Ge": {"over the conduction edge": ["HSE06", "HISS", "TASK", "r²SCAN"]}, "in_HSE06": {"both_charges_can_be_the_lowest": true, "from the edges of Ge, eV": {"over_valence": 0.95, "under_conduction": -0.28}, "from the edges of amorphous SiO₂, eV": {"over_valence": 4.35, "under_conduction": 3.12}, "at the fixed atoms of charge −3": {"vertical_level_eV": 1.1, "relaxation_energy_eV": 0.15}, "at the fixed atoms of charge −4": {"vertical_level_eV": 0.88, "relaxation_energy_eV": 0.07}, "eV in a cell of twice the area": 0.72}}], "U = E(q+1) + E(q−1) − 2E(q), in eV, by q": {"0": {"HSE06": 0.29, "HISS": 0.16, "TASK": 0.28, "r²SCAN": 0.28}, "−1": {"HSE06": 0.17, "HISS": 0.31, "TASK": 0.24, "r²SCAN": 0.15}, "−2": {"HSE06": 0.52, "HISS": 0.37, "TASK": 0.48, "r²SCAN": 0.54}, "−3": {"HSE06": 0.29, "HISS": 0.38, "TASK": 0.35, "r²SCAN": 0.27}}, "charge_states": [{"charge": "+1", "formation_energy_eV": {"HSE06": 3.6, "HISS": 3.99, "r²SCAN": 3.46}, "in_HSE06": {"net_spin_moment_mu_B": 1, "atoms": [{"atom": "Ge59", "bonds_angstrom": {"Ge70": 2.491, "Ge56": 2.497, "Ge67": 2.501}, "bond_angles_degrees": [105.1, 105.7, 107.6], "iao_charge": 0.01, "iao_charge_in_the_clean_stack": 0.0}, {"atom": "Ge41", "bonds_angstrom": {"Ge54": 2.447, "Ge33": 2.503, "Ge38": 2.512}, "bond_angles_degrees": [103.3, 105.5, 107.3], "iao_charge": -0.01, "iao_charge_in_the_clean_stack": 0.0}, {"atom": "Ge44", "bonds_angstrom": {"Ge52": 2.448, "Ge34": 2.489, "Ge35": 2.5}, "bond_angles_degrees": [105.5, 107.2, 108.1], "iao_charge": -0.02, "iao_charge_in_the_clean_stack": 0.0}, {"atom": "Ge58", "bonds_angstrom": {"Ge66": 2.457, "Ge50": 2.462, "Ge65": 2.469}, "bond_angles_degrees": [107.8, 108.7, 111.1], "iao_charge": 0.03, "iao_charge_in_the_clean_stack": 0.0}], "distances_across_the_defect_angstrom": {"Ge59–Ge41": 3.54, "Ge59–Ge44": 3.68, "Ge41–Ge44": 3.79, "Ge41–Ge58": 3.81, "Ge59–Ge58": 3.87, "Ge44–Ge58": 3.89}, "largest_move_of_a_host_atom_angstrom": {"within 5 Å": 0.25, "beyond": 0.09}, "hirshfeld_spins": {"Ge44": 0.32, "Ge41": 0.22, "Ge58": -0.07, "Ge52": 0.05}, "hyperfine_couplings_MHz": [{"atom": "Ge44", "isotope": "Ge-73", "isotropic": -138.6, "principal_values": [-169.7, -123.5, -122.7]}, {"atom": "Ge41", "isotope": "Ge-73", "isotropic": -108.0, "principal_values": [-128.6, -98.3, -97.1]}, {"atom": "Ge58", "isotope": "Ge-73", "isotropic": 15.2, "principal_values": [11.2, 11.2, 23.3]}, {"atom": "Ge54", "isotope": "Ge-73", "isotropic": -16.6, "principal_values": [-20.2, -15.2, -14.3]}], "localised_orbitals": [{"eV": -0.74, "spin": "up", "filling": 1.0, "share_on_the_near_atoms": 0.49, "largest_shares": {"Ge44": 0.17, "Ge41": 0.12, "Ge52": 0.04, "Ge54": 0.03}}, {"eV": -0.18, "spin": "up", "filling": 0.0, "share_on_the_near_atoms": 0.6, "largest_shares": {"Ge58": 0.13, "Ge41": 0.11, "Ge59": 0.09, "Ge44": 0.07}}, {"eV": -0.1, "spin": "down", "filling": 0.0, "share_on_the_near_atoms": 0.58, "largest_shares": {"Ge41": 0.23, "Ge44": 0.09, "Ge54": 0.05, "Ge38": 0.05}}, {"eV": 0.03, "spin": "down", "filling": 0.0, "share_on_the_near_atoms": 0.58, "largest_shares": {"Ge44": 0.18, "Ge58": 0.15, "Ge35": 0.05, "Ge65": 0.03}}], "included_correction_for_periodic_images_eV": 0.01, "near_atoms_angstrom": {"Ge59": [-1.35, 1.28, 1.23], "Ge41": [-1.39, -1.26, -1.24], "Ge44": [1.32, 1.39, -1.29], "Ge58": [1.39, -1.46, 1.36], "Ge67": [0.01, 2.76, 2.71], "Ge33": [-0.04, -2.77, -2.7], "Ge70": [-2.78, -0.07, 2.76], "Ge34": [2.81, 0.02, -2.75], "Ge66": [2.81, -0.05, 2.78], "Ge35": [-0.04, 2.84, -2.8], "Ge38": [-2.85, 0.06, -2.8], "Ge54": [-2.84, -2.81, -0.02], "Ge52": [2.82, 2.83, 0.0], "Ge56": [-2.86, 2.83, -0.03], "Ge65": [-0.02, -2.83, 2.85], "Ge50": [2.83, -2.86, -0.05], "Ge26": [1.4, -1.42, -4.11]}}, "change of HSE06's formation energy in a cell of twice the area, eV": 0.2}, {"charge": "0", "formation_energy_eV": {"HSE06": 3.28, "HISS": 3.95, "r²SCAN": 3.0}, "in_HSE06": {"net_spin_moment_mu_B": 0, "atoms": [{"atom": "Ge59", "bonds_angstrom": {"Ge56": 2.517, "Ge70": 2.523, "Ge67": 2.537}, "bond_angles_degrees": [102.3, 102.3, 105.1], "iao_charge": 0.04, "iao_charge_in_the_clean_stack": 0.0}, {"atom": "Ge41", "bonds_angstrom": {"Ge54": 2.447, "Ge38": 2.55, "Ge33": 2.557}, "bond_angles_degrees": [98.2, 99.1, 102.9], "iao_charge": -0.09, "iao_charge_in_the_clean_stack": 0.0}, {"atom": "Ge44", "bonds_angstrom": {"Ge52": 2.453, "Ge34": 2.544, "Ge35": 2.555}, "bond_angles_degrees": [99.0, 99.1, 101.8], "iao_charge": -0.12, "iao_charge_in_the_clean_stack": 0.0}, {"atom": "Ge58", "bonds_angstrom": {"Ge66": 2.461, "Ge50": 2.465, "Ge65": 2.481}, "bond_angles_degrees": [106.8, 108.1, 109.9], "iao_charge": 0.04, "iao_charge_in_the_clean_stack": 0.0}], "distances_across_the_defect_angstrom": {"Ge59–Ge41": 3.2, "Ge59–Ge44": 3.3, "Ge41–Ge44": 3.52, "Ge44–Ge58": 3.61, "Ge41–Ge58": 3.61, "Ge59–Ge58": 3.76}, "largest_move_of_a_host_atom_angstrom": {"within 5 Å": 0.46, "beyond": 0.14}, "localised_orbitals": [{"eV": -0.48, "spin": "both", "filling": 1.0, "share_on_the_near_atoms": 0.45, "largest_shares": {"Ge44": 0.12, "Ge41": 0.09, "Ge52": 0.04, "Ge54": 0.03}}, {"eV": 0.09, "spin": "both", "filling": 0.0, "share_on_the_near_atoms": 0.57, "largest_shares": {"Ge58": 0.16, "Ge41": 0.08, "Ge44": 0.07, "Ge59": 0.04}}, {"eV": 0.34, "spin": "both", "filling": 0.0, "share_on_the_near_atoms": 0.53, "largest_shares": {"Ge59": 0.16, "Ge58": 0.08, "Ge56": 0.05, "Ge33": 0.04}}], "included_correction_for_periodic_images_eV": -0.01, "near_atoms_angstrom": {"Ge44": [1.19, 1.28, -1.07], "Ge41": [-1.34, -1.16, -1.05], "Ge59": [-1.3, 1.2, 1.09], "Ge58": [1.38, -1.43, 1.31], "Ge33": [-0.08, -2.72, -2.64], "Ge67": [0.01, 2.73, 2.64], "Ge34": [2.75, 0.06, -2.67], "Ge70": [-2.76, -0.08, 2.71], "Ge35": [0.0, 2.8, -2.74], "Ge66": [2.81, -0.05, 2.76], "Ge38": [-2.83, 0.02, -2.76], "Ge52": [2.81, 2.82, -0.05], "Ge65": [-0.02, -2.83, 2.81], "Ge54": [-2.85, -2.82, -0.06], "Ge56": [-2.86, 2.82, -0.05], "Ge50": [2.83, -2.87, -0.07], "Ge26": [1.39, -1.41, -4.06]}}, "change of HSE06's formation energy in a cell of twice the area, eV": 0.23, "higher_forms_without_the_electronic_search": {"HSE06": [{"eV_higher": 0.02, "net_spin_moment_mu_B": 2}], "r²SCAN": [{"eV_higher": 0.03, "net_spin_moment_mu_B": 2}, {"eV_higher": 0.18, "net_spin_moment_mu_B": 0}]}}, {"charge": "−1", "formation_energy_eV": {"HSE06": 3.25, "HISS": 4.07, "r²SCAN": 2.83}, "in_HSE06": {"net_spin_moment_mu_B": 1, "atoms": [{"atom": "Ge59", "bonds_angstrom": {"Ge70": 2.508, "Ge56": 2.517, "Ge67": 2.518}, "bond_angles_degrees": [103.1, 104.1, 105.8], "iao_charge": 0.05, "iao_charge_in_the_clean_stack": 0.0}, {"atom": "Ge41", "bonds_angstrom": {"Ge54": 2.48, "Ge38": 2.543, "Ge33": 2.557}, "bond_angles_degrees": [95.4, 99.1, 100.3], "iao_charge": -0.11, "iao_charge_in_the_clean_stack": 0.0}, {"atom": "Ge44", "bonds_angstrom": {"Ge52": 2.486, "Ge35": 2.543, "Ge34": 2.543}, "bond_angles_degrees": [96.4, 99.2, 99.6], "iao_charge": -0.14, "iao_charge_in_the_clean_stack": 0.0}, {"atom": "Ge58", "bonds_angstrom": {"Ge66": 2.461, "Ge65": 2.477, "Ge50": 2.487}, "bond_angles_degrees": [105.0, 106.4, 107.2], "iao_charge": -0.02, "iao_charge_in_the_clean_stack": 0.0}], "distances_across_the_defect_angstrom": {"Ge59–Ge41": 3.22, "Ge59–Ge44": 3.32, "Ge41–Ge44": 3.33, "Ge41–Ge58": 3.55, "Ge44–Ge58": 3.56, "Ge59–Ge58": 3.68}, "largest_move_of_a_host_atom_angstrom": {"within 5 Å": 0.5, "beyond": 0.12}, "hirshfeld_spins": {"Ge58": 0.26, "Ge41": 0.1, "Ge44": 0.06, "Ge59": 0.05}, "hyperfine_couplings_MHz": [{"atom": "Ge58", "isotope": "Ge-73", "isotropic": -130.7, "principal_values": [-156.8, -117.9, -117.5]}, {"atom": "Ge41", "isotope": "Ge-73", "isotropic": -113.2, "principal_values": [-120.6, -110.4, -108.5]}, {"atom": "Ge44", "isotope": "Ge-73", "isotropic": -56.8, "principal_values": [-61.4, -55.2, -53.9]}, {"atom": "Ge59", "isotope": "Ge-73", "isotropic": -48.0, "principal_values": [-51.5, -46.5, -45.9]}], "localised_orbitals": [{"eV": -0.3, "spin": "up", "filling": 1.0, "share_on_the_near_atoms": 0.5, "largest_shares": {"Ge44": 0.15, "Ge41": 0.1, "Ge52": 0.05, "Ge54": 0.05}}, {"eV": -0.2, "spin": "down", "filling": 1.0, "share_on_the_near_atoms": 0.5, "largest_shares": {"Ge44": 0.14, "Ge41": 0.11, "Ge54": 0.05, "Ge52": 0.05}}, {"eV": -0.1, "spin": "up", "filling": 1.0, "share_on_the_near_atoms": 0.49, "largest_shares": {"Ge58": 0.09, "Ge41": 0.07, "Ge44": 0.06, "Ge59": 0.06}}, {"eV": 0.34, "spin": "down", "filling": 0.0, "share_on_the_near_atoms": 0.58, "largest_shares": {"Ge58": 0.11, "Ge41": 0.09, "Ge59": 0.08, "Ge44": 0.06}}, {"eV": 0.47, "spin": "up", "filling": 0.0, "share_on_the_near_atoms": 0.51, "largest_shares": {"Ge59": 0.17, "Ge58": 0.06, "Ge56": 0.05, "Ge33": 0.04}}, {"eV": 0.65, "spin": "down", "filling": 0.0, "share_on_the_near_atoms": 0.56, "largest_shares": {"Ge58": 0.16, "Ge59": 0.13, "Ge50": 0.05, "Ge56": 0.05}}], "included_correction_for_periodic_images_eV": 0.04, "near_atoms_angstrom": {"Ge44": [1.12, 1.22, -1.11], "Ge41": [-1.27, -1.09, -1.09], "Ge59": [-1.31, 1.21, 1.16], "Ge58": [1.31, -1.37, 1.32], "Ge33": [-0.08, -2.73, -2.65], "Ge67": [0.01, 2.74, 2.66], "Ge34": [2.75, 0.07, -2.69], "Ge70": [-2.77, -0.08, 2.73], "Ge52": [2.77, 2.77, -0.09], "Ge35": [0.01, 2.8, -2.76], "Ge54": [-2.8, -2.78, -0.1], "Ge66": [2.82, -0.08, 2.76], "Ge38": [-2.83, 0.01, -2.77], "Ge56": [-2.84, 2.8, -0.06], "Ge50": [2.8, -2.84, -0.02], "Ge65": [0.0, -2.84, 2.82], "Ge26": [1.39, -1.41, -4.07]}}, "change of HSE06's formation energy in a cell of twice the area, eV": 0.24, "higher_forms_without_the_electronic_search": {"r²SCAN": [{"eV_higher": 0.04, "net_spin_moment_mu_B": 1}]}}, {"charge": "−2", "formation_energy_eV": {"HSE06": 3.39, "HISS": 4.5, "r²SCAN": 2.8}, "in_HSE06": {"net_spin_moment_mu_B": 0, "atoms": [{"atom": "Ge59", "bonds_angstrom": {"Ge67": 2.488, "Ge70": 2.492, "Ge56": 2.565}, "bond_angles_degrees": [101.7, 103.1, 106.5], "iao_charge": 0.02, "iao_charge_in_the_clean_stack": 0.0}, {"atom": "Ge41", "bonds_angstrom": {"Ge54": 2.523, "Ge33": 2.534, "Ge38": 2.539}, "bond_angles_degrees": [93.3, 96.8, 99.2], "iao_charge": -0.14, "iao_charge_in_the_clean_stack": 0.0}, {"atom": "Ge44", "bonds_angstrom": {"Ge52": 2.532, "Ge34": 2.535, "Ge35": 2.539}, "bond_angles_degrees": [94.7, 97.2, 99.3], "iao_charge": -0.14, "iao_charge_in_the_clean_stack": 0.0}, {"atom": "Ge58", "bonds_angstrom": {"Ge66": 2.467, "Ge65": 2.483, "Ge50": 2.552}, "bond_angles_degrees": [100.5, 102.2, 104.4], "iao_charge": -0.04, "iao_charge_in_the_clean_stack": 0.0}], "distances_across_the_defect_angstrom": {"Ge41–Ge44": 3.12, "Ge59–Ge41": 3.31, "Ge59–Ge44": 3.35, "Ge59–Ge58": 3.39, "Ge41–Ge58": 3.42, "Ge44–Ge58": 3.43}, "largest_move_of_a_host_atom_angstrom": {"within 5 Å": 0.53, "beyond": 0.09}, "localised_orbitals": [{"eV": -0.01, "spin": "both", "filling": 1.0, "share_on_the_near_atoms": 0.53, "largest_shares": {"Ge44": 0.15, "Ge41": 0.07, "Ge54": 0.04, "Ge52": 0.04}}, {"eV": 0.03, "spin": "both", "filling": 1.0, "share_on_the_near_atoms": 0.53, "largest_shares": {"Ge41": 0.12, "Ge58": 0.06, "Ge59": 0.06, "Ge44": 0.05}}, {"eV": 0.77, "spin": "both", "filling": 0.0, "share_on_the_near_atoms": 0.54, "largest_shares": {"Ge59": 0.16, "Ge58": 0.11, "Ge56": 0.06, "Ge50": 0.05}}], "included_correction_for_periodic_images_eV": 0.13, "near_atoms_angstrom": {"Ge41": [-1.16, -1.04, -1.17], "Ge44": [1.07, 1.14, -1.17], "Ge59": [-1.21, 1.18, 1.28], "Ge58": [1.18, -1.22, 1.32], "Ge54": [-2.74, -2.72, -0.14], "Ge52": [2.73, 2.73, -0.11], "Ge33": [-0.1, -2.76, -2.7], "Ge34": [2.77, 0.07, -2.72], "Ge50": [2.73, -2.76, 0.0], "Ge56": [-2.77, 2.75, -0.02], "Ge67": [0.02, 2.79, 2.73], "Ge70": [-2.77, -0.06, 2.77], "Ge35": [0.03, 2.8, -2.79], "Ge66": [2.81, -0.08, 2.77], "Ge38": [-2.82, -0.02, -2.79], "Ge65": [0.02, -2.81, 2.83], "Ge26": [1.4, -1.44, -4.08]}}, "change of HSE06's formation energy in a cell of twice the area, eV": 0.35}, {"charge": "−3", "formation_energy_eV": {"HSE06": 4.05, "HISS": 5.3, "r²SCAN": 3.32}, "in_HSE06": {"net_spin_moment_mu_B": 1, "atoms": [{"atom": "Ge59", "bonds_angstrom": {"Ge67": 2.497, "Ge70": 2.505, "Ge56": 2.524}, "bond_angles_degrees": [101.3, 102.5, 103.7], "iao_charge": -0.05, "iao_charge_in_the_clean_stack": 0.0}, {"atom": "Ge41", "bonds_angstrom": {"Ge33": 2.529, "Ge54": 2.53, "Ge38": 2.543}, "bond_angles_degrees": [93.1, 96.3, 99.5], "iao_charge": -0.12, "iao_charge_in_the_clean_stack": 0.0}, {"atom": "Ge44", "bonds_angstrom": {"Ge34": 2.532, "Ge52": 2.538, "Ge35": 2.541}, "bond_angles_degrees": [94.5, 96.7, 99.7], "iao_charge": -0.12, "iao_charge_in_the_clean_stack": 0.0}, {"atom": "Ge58", "bonds_angstrom": {"Ge66": 2.485, "Ge65": 2.499, "Ge50": 2.523}, "bond_angles_degrees": [99.3, 100.8, 101.1], "iao_charge": -0.1, "iao_charge_in_the_clean_stack": 0.0}], "distances_across_the_defect_angstrom": {"Ge41–Ge44": 3.09, "Ge59–Ge41": 3.26, "Ge59–Ge44": 3.3, "Ge41–Ge58": 3.32, "Ge44–Ge58": 3.35, "Ge59–Ge58": 3.43}, "largest_move_of_a_host_atom_angstrom": {"within 5 Å": 0.55, "beyond": 0.13}, "hirshfeld_spins": {"Ge59": 0.21, "Ge58": 0.12, "Ge56": 0.07, "Ge50": 0.06}, "hyperfine_couplings_MHz": [{"atom": "Ge59", "isotope": "Ge-73", "isotropic": -173.8, "principal_values": [-194.6, -164.0, -162.8]}, {"atom": "Ge58", "isotope": "Ge-73", "isotropic": -102.3, "principal_values": [-113.1, -97.5, -96.5]}, {"atom": "Ge56", "isotope": "Ge-73", "isotropic": -11.9, "principal_values": [-19.9, -8.2, -7.5]}, {"atom": "Ge50", "isotope": "Ge-73", "isotropic": -7.5, "principal_values": [-15.1, -3.9, -3.5]}], "localised_orbitals": [{"eV": 0.2, "spin": "down", "filling": 1.0, "share_on_the_near_atoms": 0.53, "largest_shares": {"Ge44": 0.14, "Ge41": 0.11, "Ge54": 0.06, "Ge52": 0.06}}, {"eV": 0.21, "spin": "up", "filling": 1.0, "share_on_the_near_atoms": 0.54, "largest_shares": {"Ge41": 0.13, "Ge58": 0.06, "Ge59": 0.05, "Ge38": 0.05}}, {"eV": 0.33, "spin": "down", "filling": 1.0, "share_on_the_near_atoms": 0.55, "largest_shares": {"Ge58": 0.1, "Ge41": 0.08, "Ge59": 0.07, "Ge44": 0.05}}, {"eV": 0.63, "spin": "up", "filling": 1.0, "share_on_the_near_atoms": 0.48, "largest_shares": {"Ge59": 0.12, "Ge58": 0.09, "Ge50": 0.05, "Ge56": 0.05}}, {"eV": 1.09, "spin": "down", "filling": 0.0, "share_on_the_near_atoms": 0.57, "largest_shares": {"Ge59": 0.18, "Ge58": 0.1, "Ge56": 0.06, "Ge50": 0.05}}], "included_correction_for_periodic_images_eV": 0.29, "near_atoms_angstrom": {"Ge41": [-1.14, -1.04, -1.15], "Ge44": [1.07, 1.12, -1.16], "Ge58": [1.18, -1.23, 1.22], "Ge59": [-1.23, 1.21, 1.2], "Ge33": [-0.09, -2.76, -2.68], "Ge54": [-2.73, -2.71, -0.12], "Ge52": [2.72, 2.73, -0.1], "Ge34": [2.77, 0.06, -2.7], "Ge67": [-0.02, 2.79, 2.72], "Ge70": [-2.77, -0.02, 2.75], "Ge66": [2.79, -0.11, 2.74], "Ge50": [2.76, -2.79, 0.03], "Ge35": [0.02, 2.79, -2.76], "Ge38": [-2.82, -0.01, -2.77], "Ge56": [-2.81, 2.78, 0.01], "Ge65": [0.05, -2.8, 2.8], "Ge26": [1.41, -1.44, -4.07]}}, "change of HSE06's formation energy in a cell of twice the area, eV": 0.23}, {"charge": "−4", "formation_energy_eV": {"HSE06": 5.0, "HISS": 6.48, "r²SCAN": 4.1}, "in_HSE06": {"net_spin_moment_mu_B": 0, "atoms": [{"atom": "Ge59", "bonds_angstrom": {"Ge56": 2.497, "Ge67": 2.516, "Ge70": 2.529}, "bond_angles_degrees": [98.4, 99.1, 99.4], "iao_charge": -0.13, "iao_charge_in_the_clean_stack": 0.0}, {"atom": "Ge41", "bonds_angstrom": {"Ge33": 2.529, "Ge54": 2.538, "Ge38": 2.554}, "bond_angles_degrees": [92.8, 95.2, 99.3], "iao_charge": -0.09, "iao_charge_in_the_clean_stack": 0.0}, {"atom": "Ge44", "bonds_angstrom": {"Ge34": 2.533, "Ge52": 2.546, "Ge35": 2.547}, "bond_angles_degrees": [94.3, 95.9, 99.6], "iao_charge": -0.09, "iao_charge_in_the_clean_stack": 0.0}, {"atom": "Ge58", "bonds_angstrom": {"Ge50": 2.492, "Ge66": 2.504, "Ge65": 2.515}, "bond_angles_degrees": [97.6, 98.5, 100.4], "iao_charge": -0.14, "iao_charge_in_the_clean_stack": 0.0}], "distances_across_the_defect_angstrom": {"Ge41–Ge44": 3.04, "Ge59–Ge41": 3.15, "Ge59–Ge44": 3.18, "Ge41–Ge58": 3.21, "Ge44–Ge58": 3.25, "Ge59–Ge58": 3.41}, "largest_move_of_a_host_atom_angstrom": {"within 5 Å": 0.58, "beyond": 0.16}, "localised_orbitals": [{"eV": 0.37, "spin": "both", "filling": 1.0, "share_on_the_near_atoms": 0.52, "largest_shares": {"Ge44": 0.13, "Ge41": 0.1, "Ge54": 0.06, "Ge52": 0.06}}, {"eV": 0.51, "spin": "both", "filling": 1.0, "share_on_the_near_atoms": 0.55, "largest_shares": {"Ge58": 0.09, "Ge41": 0.08, "Ge59": 0.06, "Ge44": 0.05}}, {"eV": 0.91, "spin": "both", "filling": 1.0, "share_on_the_near_atoms": 0.51, "largest_shares": {"Ge59": 0.13, "Ge58": 0.09, "Ge56": 0.06, "Ge50": 0.05}}], "included_correction_for_periodic_images_eV": 0.5, "near_atoms_angstrom": {"Ge41": [-1.11, -1.04, -1.12], "Ge44": [1.06, 1.09, -1.14], "Ge59": [-1.21, 1.2, 1.09], "Ge58": [1.18, -1.24, 1.12], "Ge33": [-0.09, -2.77, -2.66], "Ge54": [-2.73, -2.7, -0.11], "Ge52": [2.71, 2.72, -0.09], "Ge34": [2.78, 0.06, -2.69], "Ge66": [2.76, -0.13, 2.71], "Ge70": [-2.75, 0.03, 2.72], "Ge67": [-0.07, 2.78, 2.69], "Ge35": [0.01, 2.78, -2.73], "Ge38": [-2.8, -0.01, -2.73], "Ge65": [0.07, -2.78, 2.77], "Ge50": [2.79, -2.82, 0.05], "Ge56": [-2.82, 2.8, 0.07], "Ge26": [1.42, -1.45, -4.06]}}, "change of HSE06's formation energy in a cell of twice the area, eV": 0.0}], "HSE06's levels beyond that range, without the electronic search, eV": {"+2/+1": -0.55}, "charges_tried_and_not_held": {"r²SCAN": {"+3": "a hole lay in the stack's own filled states, wholly or in part", "+2": "a hole lay in the stack's own filled states, wholly or in part"}}, "agreement_of_the_functionals": {"formation_energies_of_one_sign": "6 of 6"}, "run_times": ["r²SCAN relaxation in our DFT code (201 atoms): 65 s on 16 vCPUs (AMD EPYC).", "search of the defect's forms with the learned potential PET-MAD, 2 runs (200 atoms): 128 to 200 s each on 16 vCPUs (AMD EPYC, Intel Xeon).", "r²SCAN single point with a search for lower states in our DFT code (201 atoms): 143 s on 16 vCPUs (AMD EPYC).", "r²SCAN rough single points on the proposed forms in our DFT code, 8 runs (200 atoms): 34 to 183 s each on 16 vCPUs (AMD EPYC, AMD EPYC 9755, Intel Xeon, Intel Xeon 6975P-C).", "r²SCAN relaxation in our DFT code, 66 runs (200 atoms): 11 to 55 s each on one H100.", "relaxations with a learned potential, and not DFT, 12 runs (200 atoms): 2 to 10 s each on one shared H100.", "r²SCAN single point with a search for lower states in our DFT code, 6 runs (200 atoms): 14 to 20 s each on one H100.", "HSE06 relaxation in our DFT code (201 atoms): 404 s on 16 vCPUs (AMD EPYC).", "HSE06 single point with a search for lower states in our DFT code (201 atoms): 45 s on one H200.", "HSE06 relaxation in our DFT code, 14 runs (200 to 401 atoms): 16 to 254 s each on one H100.", "HSE06 single point with a search for lower states in our DFT code, 15 runs (200 atoms): 39 to 166 s each on one H100.", "HISS single point with a search for lower states in our DFT code, 6 runs (200 atoms): 53 to 87 s each on one H100.", "HISS single point with a search for lower states in our DFT code (201 atoms): 64 s on one H200.", "TASK single point with a search for lower states in our DFT code, 6 runs (200 atoms): 15 to 21 s each on one H100.", "TASK single point with a search for lower states in our DFT code (201 atoms): 155 s on 16 vCPUs (AMD EPYC).", "HSE06 relaxation in our DFT code (402 atoms): 1,641 s on 60 vCPUs (AMD EPYC)."]}